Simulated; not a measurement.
{"formula": "WCrB2", "space_group": "I4_1md", "property": "magnetic ground state among collinear orders", "method": {"name": "r²SCAN", "program": "dft", "known_error": "On metals of V to Ni other than oxides and halides in our tests, it told rightly whether a magnet has a net moment or is an antiferromagnet in 82 of 96, made strong magnets' net moments 14% too large on average, and gave moments to 13 of 22 that have no magnetic order. Its competing phases and elements may have used any of our builds. Put on one zero, their energies agreed within 0.13 meV per atom in nine of ten, but about one magnetic run in fifty ended in another state."}, "notes": ["The moments are spins alone, and a site's is that within a sphere whose radius is about 0.4 of its atom's shortest bond.", "The values with spin–orbit coupling rest on a further run, with no atom moved and the spins started along c. All the others leave it out.", "r²SCAN puts the magnetic metals Cr, Fe and Co too low in energy beside many of their compounds, so one that has been made can seem unstable, most of all where that element is among its competing phases.", "Plain r²SCAN's moments in the antiferromagnetic metals that we tested were about right where the measured ones are large, but 1 to 2 μB too high where those are about 2 μB or less. Plain r²SCAN also gives moments, small or large, to many metals that have no magnetic order."], "caution": "Some of these results are doubtful; see the notes after them.", "values": {"magnetic_order": "antiferromagnetic", "kind_of_order_is_decided_in_this_method": true, "net_moment_μB_per_formula_unit": 0.0, "site_moments_μB": {"Cr": [1.11, -1.11]}, "with_spin_orbit": {"sizes_of_spin_moments_μB": {"Cr": 1.12}}, "without_it_on_the_same_k_points": {"sizes_of_spin_moments_μB": {"Cr": 1.11}}, "list_of_orders": [{"order": "the ground state's order (spins opposed in all of the Cr–Cr pairs at 3.03 Å)", "energy_meV_per_magnetic_atom": -34}, {"order": "spins opposed in half of the Cr–Cr pairs at 3.03 Å (0.8 μB on Cr)", "energy_meV_per_magnetic_atom": -14.2}, {"order": "no moments", "energy_meV_per_magnetic_atom": 0}, {"order": "spins opposed in half of the Cr–Cr pairs at 3.03 Å (1.4 μB on Cr)", "energy_meV_per_magnetic_atom": 16.5}]}, "structure": {"cell": {"a": 3.045, "c": 16.294}, "sites": [["W", "4a", 0, 0, 0], ["Cr", "4a", 0, 0, 0.3944], ["B", "4a", 0, 0, 0.5441], ["B", "4a", 0, 0, 0.857]], "relaxed_in": "r²SCAN", "starting_structure": "a calculated one from the Open Quantum Materials Database"}, "ground_state": {"method": "r²SCAN", "program": "dft", "energy_above_hull_meV_per_atom": 4}, "notes_on_the_results": {"notes": ["By their coarse meshes of k-points, the list's energies can be several meV off.", "Spins are opposed in all of the Cr–Cr pairs at 3.05 Å and in none at 4.31 Å. The spins form (110) layers 1.1 Å apart, two up and two down.", "This is the lowest state found from 12 collinear starts. The list's distances and energies, per Cr, are from rougher runs with fewer k-points, on the structure relaxed from parallel spins. With the two compared states relaxed and with the full k-points, this state lies 79 meV per Cr below parallel spins."]}}